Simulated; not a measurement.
{"formula": "BaBiSbO6", "space_group": "P-31c", "property": "point defect", "of": {"defect": "La on Ba's site"}, "method": {"name": "HSE06 supercell at one k-point, with the atoms held where r²SCAN left them after a search in PBEsol, and corrected for its size", "program": "VASP 6.6.1, with our DFT code for the band gap and the permittivities, and pydefect 0.10.1 for the correction"}, "notes": ["Charges from +1 to −1 were calculated, in a supercell of 54 atoms whose images lie 9.5 Å apart. There, at one mean-value k-point, away from Γ, VASP relaxed ten defect structures with PBEsol, and then, with r²SCAN, the best at each charge that the defect held. A relaxation stops, often at its first step in the second functional, once it is predicted to gain under 4 meV more in the first or 8 meV in the second, and that gain is counted. One that runs out of steps may have up to 50 meV left. The size correction (after Kumagai and Oba) uses a static permittivity of 8.1 to 11.6 by axis.", "Only the nearest neighbours are listed, so longer bonds may be left out.", "In such a compound of Bi, HSE06's gap may be too wide as well as too narrow, and the levels' depths err with it.", "The remaining notes are on the crystal's structure and ground state.", "The gap in r²SCAN is typically 20 to 30% too narrow, by our tests."], "caution": "Some of these results are doubtful; see the notes after them.", "structure": {"cell": {"a": 5.469, "c": 11.574}, "sites": [["Ba", "2b", 0, 0, 0], ["Bi", "2c", "1/3", "2/3", 0.25], ["Sb", "2d", "2/3", "1/3", 0.25], ["O", "12i", 0.0149, 0.39, 0.6507]], "relaxed_in": "r²SCAN", "starting_structure": "a calculated one from the Alexandria database"}, "values": {"host_band_gap_eV": 3.36, "stable_charges": [1, 0], "further_charges_may_be_stable": true, "transition_levels": [{"charges": "+1/0", "above_valence_band_eV": null, "below_conduction_band_eV": null}]}, "ground_state": {"method": "r²SCAN", "program": "our DFT code", "energy_above_hull_meV_per_atom": 3, "magnetic_order": "none"}, "notes_on_the_results": {"notes": ["VASP then ran HSE06 on two of the defect's structures and on the perfect cell, with the atoms held. Those are the states that were stable in r²SCAN or might become so, with any other spin that lay lowest in PBEsol but that neither of the two could hold, and the hybrid hasn't tested any other charge. The valence-band top is the perfect cell's highest level, moved by r²SCAN's step from its k-point to the true top, and the gap of 3.4 eV is HSE06's by our DFT code. These values leave out spin–orbit coupling, which widens the ground state's gap by 0.03 eV.", "As the Fermi level rises through the gap, the defect's charge goes from +1 to 0. (+1/0) isn't settled: at a charge of 0, the search for a trapped electron found only one that has at most a quarter of its orbital on any one atom, and whose depth this method can't give. Such a carrier can still be a small polaron that one atom shares with its neighbours. By r²SCAN or r²SCAN+rVV10, with the self-interaction taken out, most that we examined had over two thirds of their orbital on seven atoms. It isn't known whether the defect can turn negative.", "Counting from the valence-band top, the study from r²SCAN's energies, in the same gap, has (+1/0) not settled.", "At a charge of +1, it has 6 O at 2.58 Å, where Ba had 6 O at 2.72 Å.", "In HSE06 some of the charge is in a band at a charge of 0, so that state is left out.", "Where La has a partly filled d or f shell, its levels are less sure, since its structures and spins come from semilocal functionals, and a hybrid too can misplace such a shell. At a charge of −1 the extra electrons spread widely from each of the search's usual starting structures that settled in PBEsol, whose conduction band lies too low. So four distorted starting structures were relaxed again at a k-point where that band lies 0.44 eV higher. None gave a settled structure with those electrons localised in the gap. A DX centre isn't ruled out.", "These further numbers aren't settled. A state at a charge of 0 isn't counted, since some of the charge is in a band. If it is counted, then by HSE06's own states, at +1 and 0, (+1/0) lies 0.04 eV inside the conduction band. The energy of an electron in a wide orbital depends on the cell. At its one k-point, the perfect crystal's lowest empty level lies 0.33 eV above the conduction-band bottom, and the electron gains up to 0.15 eV by exchange with itself."], "on_the_method": {"known_error": "Twenty donors' levels were 0.13 eV from measured ones on average, but the eight deeper than 0.1 eV were 0.3 off and the worst 1.2."}}, "run_times": {"this_property": ["Our DFT code, r²SCAN single point (18 atoms, 48 k-points): 9 s on 4 vCPUs (AMD EPYC).", "Our DFT code, HSE06 single point with band energies (18 atoms, 48 k-points, bands at 1 k-point): 61 s on 16 vCPUs (AMD EPYC).", "Our DFT code, r²SCAN single point with band energies (18 atoms, 75 k-points, bands at 4 k-points): 12 s on 4 vCPUs (AMD EPYC).", "Our DFT code, r²SCAN DFPT Γ-point phonons, permittivity and Born charges with their ground state (18 atoms, 75 k-points, further k-points of its own for the field's response): 55 s on 16 vCPUs (AMD EPYC).", "pydefect, finite-size charge corrections, 14 runs: 2 to 3 s each on 4 vCPUs, summing to 34 s.", "Its runs, timed or not, include those on the perfect crystal, and the semilocal search for the defect's structures."]}}